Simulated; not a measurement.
{"material": "amorphous Hf₅₃La₄₇ oxide", "family": "amorphous high-κ oxides", "design": {"base": "Hf", "second": "La", "second_percent": 47, "third": null, "third_percent": 0, "fourth": null, "fourth_percent": 0, "nitrogen": 0}, "nominal_atomic_percent": {"Hf": 19.17, "La": 17.0, "O": 63.83}, "method": "The learned potential PET-MAD-S 1.6 cooled 6 melts of about 100 atoms (starting temperature 4200 to 4500 K) at 96 to 280 K/ps, with its pressure corrected to DFT's, to 45% of their starting temperature, and then to 300 K in a few ps. r²SCAN+rVV10 then relaxed each glass's atoms and volume at 0 K. Springs kept the hot anions from pairing. So fast a quench leaves more disorder than a real glass has, and the composition may really crystallise or unmix. VASP then calculated the cells in r²SCAN+rVV10 at one k-point, without spin. A cell counts as relaxed if no force is over 0.15 eV/Å. A learned potential proposes how the ions follow a strain or a field, and directions in which it slides are pinned. That can leave one cell's modulus a fifth too high. The moduli are Voigt's averages, an upper bound. Neighbours are counted within 1.32 times the cation's usual distance to its three nearest anions, and their means are over the cations. The mean bond length averages each kind of bond's median. The formation energy is from the elements' crystals and molecules, whose runs had their own cutoff and k-meshes, with no correction. The electrons' responses are plain r²SCAN's. The spectrum is of independent electrons on a finer mesh, with the empty bands raised by HSE06's shift. Tauc's line is fitted where α is 30,000 to 200,000 per cm, and no gap is given where it ends well below the cells' lowest transitions. The index is at 633 nm, from ε∞ in a finite field, with that spectrum's dispersion.", "check_against_measurements": {"summary": "Against measurements on dense films and bulk glasses of oxides and oxynitrides, this method's mean error, and its root-mean-square error in a change, were: density 1% low and 5% (45 cases); Young's modulus 18% low and 21% (29 cases); index 1% high and 3% (34 cases); dielectric constant κ 3% low and 37% (76 cases); Tauc gap 13% low and 23% (31 cases, and 1 with no value). Over amorphous materials of all sorts, they were 1% high and 2% for 50 bond lengths, and 1% high and 13% for 53 coordination numbers. No formation energy or thermal conductivity was compared.", "properties": {"density": {"bar": "met", "least_change_taken_as_resolved": "12%"}, "Young's modulus": {"bar": "missed, with an error in a change of 21% (23% among films), against a bar of 11% and 64% for predicting no change", "least_change_taken_as_resolved": "26%"}, "refractive index": {"bar": "missed, with an error in a change of 4.1% among films, against a bar of 3.5% and 19% for predicting no change", "least_change_taken_as_resolved": "7%"}, "dielectric constant κ": {"bar": "missed, with an error in a change of 37% (45% among films), against a bar of 15% and 90% for predicting no change", "least_change_taken_as_resolved": "57%"}, "Tauc gap": {"bar": "missed, with an error in a change of 23%, against a bar of 9% and 39% for predicting no change", "least_change_taken_as_resolved": "26%"}, "mean bond length": {"bar": "missed, with an error in a change of 2.7% among films, against a bar of 2% and 22% for predicting no change", "least_change_taken_as_resolved": "4%"}, "mean coordination number": {"bar": "missed, with an error in a change of 13% (15% among films), against a bar of 10% and 69% for predicting no change", "least_change_taken_as_resolved": "17%"}}}, "known_limit": "In the comparison with measurements, five of nine films with much La or Zr had a calculated κ of 1.6 to 1.8 times the measured one, though two of LaLuO₃ had a third too little. So a rise in κ that comes from adding either may not be real.", "density_g_per_cm3": {"mean": 7.709, "standard_error": 0.067, "cells": 6}, "youngs_modulus_gpa": {"mean": 104.453, "standard_error": 4.651, "cells": 6}, "refractive_index": {"mean": 2.049, "standard_error": 0.007, "cells": 4}, "static_dielectric_constant": {"mean": 20.73, "standard_error": 0.689, "cells": 4}, "tauc_gap_ev": {"mean": 5.413, "standard_error": 0.025, "cells": 4}, "mean_coordination": {"mean": 6.495, "standard_error": 0.057, "cells": 6}, "mean_bond_length_angstrom": {"mean": 2.302, "standard_error": 0.003, "cells": 6}, "formation_energy_ev_per_atom": {"mean": -3.755, "standard_error": 0.009, "cells": 6}, "reuss_lower_bound_on_youngs_modulus_gpa": 87.887, "neighbours": {"Hf": {"O": {"number": 6.0, "median_distance_angstrom": 2.089}}, "La": {"O": {"number": 7.049, "median_distance_angstrom": 2.504}}, "O": {"Hf": {"number": 1.795, "median_distance_angstrom": 2.089}, "La": {"number": 1.887, "median_distance_angstrom": 2.504}}}, "spectrum": {"note": "Near and below the gap it includes the defect states that so fast a quench leaves.", "photon_energy_ev": [4.4, 4.9, 5.4, 5.9, 6.4, 6.9, 7.4, 7.9, 8.4], "epsilon_2": [0.0, 0.001, 0.041, 0.389, 1.446, 3.188, 4.526, 4.782, 4.851]}, "notes_on_the_results": {"remarks": ["1 of the 6 melts showed Bragg peaks at first, and ended amorphous only when cooled again, faster.", "HSE06's highest filled and lowest empty levels at Γ, which may be a defect's, lie 5.30, 4.89, 5.09, 4.93 eV apart in the cells. It puts the six levels on each side of the gap 1.13 eV further apart, on average, than r²SCAN does.", "Tauc's line is fitted to the cells' mean r²SCAN spectrum of independent electrons, raised by that much, where α is 30,000 to 200,000 cm⁻¹. α first reaches 10,000 cm⁻¹ at 5.55 eV and 100,000 cm⁻¹ at 6.20 eV.", "The cells' own indices are 2.054, 2.030, 2.048, 2.064, and those cells' mean density is 7.634 g/cm³."]}, "run_times": ["melt and quench on the learned potential PET-MAD-S 1.6 (with VASP's single points, to correct its pressure), 6 runs (97 to 102 atoms): 4,872 to 18,963 s each on 4 vCPUs (AMD EPYC, Intel Xeon).", "r²SCAN+rVV10 relaxation in VASP, 6 runs (97 to 102 atoms): 567 to 8,546 s each on 16 vCPUs (AMD EPYC, Intel Xeon).", "r²SCAN response to a field in VASP, 4 runs (97 to 102 atoms): 1,999 to 4,645 s each on 16 vCPUs (AMD EPYC, Intel Xeon).", "r²SCAN+rVV10 force constants in VASP, 4 runs (97 to 102 atoms): 1,140 to 1,672 s each on 16 vCPUs (AMD EPYC, Intel Xeon).", "r²SCAN+rVV10 elastic constants in VASP, 6 runs (97 to 102 atoms): 1,940 to 6,897 s each on 16 vCPUs (AMD EPYC).", "HSE06 levels in VASP, 4 runs (97 to 102 atoms): 397 to 710 s each on 16 vCPUs (AMD EPYC, Intel Xeon).", "r²SCAN optical spectrum in VASP, 4 runs (97 to 102 atoms): 980 to 1,340 s each on 16 vCPUs (AMD EPYC, Intel Xeon)."]}